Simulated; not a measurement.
{"formula": "BaWO4", "space_group": "I4_1/a", "property": "refractive index and optical absorption", "method": {"name": "r²SCAN by independent particles, moved to HSE06's gap, without excitons, local fields, phonons or spin–orbit coupling", "program": "dft", "known_error": "In our tests on 54 crystals with direct gaps over 1.2 eV, it missed the refractive index measured below the gap by 3% on average, while Abbe numbers were about a quarter too high, and absorption near the edge was often only half the measured."}, "notes": ["If p, d or f levels of W form a band edge, spin–orbit coupling mixes them, which can brighten a weak or forbidden transition, though not one that parity forbids.", "The onsets share the error of HSE06's gap. In our tests on 35 oxides of early transition metals to which it gave over 4 eV, HSE06's gap was always wider than the measured one, mostly an edge of absorption, by 1.0 eV on average.", "The remaining notes are on the crystal's structure and ground state.", "In a wide-gap oxide of Ti, V, Nb, Ta, Mo or W, the gap in r²SCAN is typically 0 to 15% below the measured edge of absorption, by our tests."], "values": {"refractive_index_at_long_wavelengths": 1.88, "electronic_permittivity": 3.52, "refractive_index_at_589_nm": 1.91, "refractive_index_at_589_nm_by_polarisation": {"across c": 1.91, "along c": 1.89}, "birefringence_at_long_wavelengths": 0.021, "birefringence_at_589_nm": 0.022, "abbe_number": 42, "onset_of_direct_absorption_at_1_per_μm_eV": 6.43, "onset_above_band_gap_eV": 0.09, "onset_of_direct_absorption_at_10_per_μm_eV": 6.56, "direct_absorption_at_589_nm_per_μm": 0, "efficiency_of_an_ideal_solar_cell_0.5_μm_thick_by_direct_absorption_percent": 0.0}, "measured": ["Measured: refractive index 1.84 (tetragonal, at 1064 nm).", "Measured: refractive index 1.8426 (tetragonal, single crystal, at 589 nm, in the basal plane, 298 K).", "Measured: refractive index 1.8405 (tetragonal, single crystal, at 589 nm, along c, 298 K).", "Measured: refractive index 1.84."], "structure": {"origin_choice": 2, "cell": {"a": 5.644, "c": 12.687}, "sites": [["Ba", "4a", 0, 0.25, 0.125], ["W", "4b", 0, 0.25, 0.625], ["O", "16f", 0.125, 0.0196, 0.7036]], "relaxed_in": "r²SCAN", "starting_structure": "a calculated one from the Materials Project"}, "ground_state": {"method": "r²SCAN", "program": "dft", "energy_above_hull_meV_per_atom": 0, "magnetic_order": "none"}, "notes_on_the_results": {"notes": ["Every transition is moved up by 1.09 eV, which makes the least direct gap 6.38 eV, as in HSE06. The band gap in HSE06 is 6.34 eV, and without phonons nothing is absorbed between the two.", "The transition across r²SCAN's least direct gap, at Γ, is forbidden or nearly so: its Kane energy 2|p|²/m is under 0.01 eV. The first transition at that point whose mean Kane energy is 1 eV or more lies 0.46 eV higher.", "The polarisations' onsets lie close together: their spread, from where one reaches 1 per μm to where all do, is 0.06 eV.", "Up to 13 eV, the mean ε₂, smoothed, has peaks of 7.5 at 7.0 eV, 5.5 at 10.2 eV and 5.4 at 10.9 eV."]}, "run_times": {"this_property": ["HSE06 single point with band energies (12 atoms, 32 k-points, bands at 3 k-points): 2.1 min on 16 vCPUs (Intel Xeon).", "r²SCAN single point with independent-particle optics, 2 runs (12 atoms, 75 k-points): 20 s (1 k-point for the optics, 46 empty bands) and 4.5 min (62 empty bands) on 4 vCPUs (Intel Xeon).", "Together these used 53 vCPU-minutes."]}}